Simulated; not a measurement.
{"formula": "KSb2(PO4)(SO4)2", "space_group": "P-1", "property": "surface energy and band edges", "of": {"face": "(0 1 0)", "termination": "half a plane of O, with half a plane of O at 0.88 Å and OS at 1.30 Å beneath it as cut"}, "method": {"name": "r²SCAN on a slab, with HSE06 for the band edges that are marked so", "program": "dft", "known_error": "In our tests on ten faces, ionisation energies were on average 0.4 eV off in HSE06 and 0.8 in r²SCAN, and up to 1.1 and 1.7 too low (MgO), and seven faces' affinities 0.3 and 0.4 eV off on average, and up to 0.9 and 1.2; the surface energy is untested."}, "notes": ["The cut isn't flat, but goes round some atoms.", "The cut breaks 6.1 K–O (2.87 to 3.49 Å) and 3.1 Sb–O (2.51 Å) bonds per nm², for the two new faces together.", "The slab is bare and stoichiometric. A learned potential (PET-OMat) chose its cut and starting positions, from which r²SCAN relaxed it, with its middle held. A reconstruction may have been missed.", "The values leave out spin–orbit coupling.", "The remaining notes are on the crystal's structure and ground state.", "The gap in r²SCAN is typically 20 to 30% too narrow, by our tests."], "values": {"surface_energy_J_per_m2": 0.17, "ionisation_energy_eV": 7.85, "electron_affinity_eV": 3.08, "ionisation_energy_hse06_eV": 8.44, "electron_affinity_hse06_eV": 2.82, "gap_at_face_eV": 4.77, "tensile_surface_stress_averaged_over_directions_N_per_m": 0.4, "outer_atoms_move_out_from_slab_middle_A": {"O": -0.13}}, "structure": {"cell": {"a": 5.175, "b": 7.951, "c": 12.629, "alpha": 82.52, "beta": 87.62, "gamma": 86.72}, "sites": [["K", "2i", 0.2266, 0.3402, 0.1492], ["Sb", "2i", 0.2799, 0.2332, 0.4622], ["Sb", "2i", 0.3121, 0.1968, 0.8324], ["P", "2i", 0.2336, 0.5347, 0.6429], ["S", "2i", 0.2027, 0.8882, 0.3399], ["S", "2i", 0.2395, 0.7791, 0.0188], ["O", "2i", -0.0018, 0.6904, 0.0577], ["O", "2i", 0.0137, 0.3478, 0.36], ["O", "2i", 0.0715, 0.1074, 0.6877], ["O", "2i", 0.2102, 0.4263, 0.7529], ["O", "2i", 0.2224, 0.8321, 0.4557], ["O", "2i", 0.243, 0.9445, 0.0569], ["O", "2i", 0.2493, 0.4357, 0.5476], ["O", "2i", 0.2708, 0.7799, 0.9042], ["O", "2i", 0.3135, 0.0559, 0.3112], ["O", "2i", 0.3543, 0.7611, 0.2803], ["O", "2i", 0.4643, 0.667, 0.072], ["O", "2i", 0.475, 0.6385, 0.6444]], "relaxed_in": "r²SCAN", "starting_structure": "a calculated one from the Materials Project", "slab": {"atoms": 108, "thickness_A": 23.6, "surface_cell": {"a": 5.17, "b": 12.63, "gamma": 92.4}}}, "ground_state": {"method": "r²SCAN", "program": "dft", "energy_above_hull_meV_per_atom": 0, "magnetic_order": "none"}, "run_times": {"this_property": ["The learned potential PET-OMat, first guess at the structure, which DFT may not use (36 atoms): 16 s on 4 vCPUs (Intel Xeon).", "The learned potential PET-OMat, screening and relaxations of candidate slabs, 4 runs: from 3.4 min (at most 128 atoms, 1 face) to 17 min (at most 128 atoms, 13 faces) on 16 vCPUs, summing to 33 min.", "r²SCAN relaxation in a fixed cell, 6 runs (cell with vacuum): from 49 s (36 atoms, 12 k-points, 12 steps) to 2.0 min (108 atoms, 8 k-points, 8 steps) on 16 vCPUs (AMD EPYC), summing to 7.6 min.", "r²SCAN single point, 12 runs: from 9 s (36 atoms, 32 k-points) to 58 s (108 atoms, 8 k-points, cell with vacuum) on 16 vCPUs (AMD EPYC), summing to 4.7 min.", "r²SCAN single point with band energies, 4 runs: from 8 s (36 atoms, 18 k-points, bands at 1 k-point) to 98 s (108 atoms, 8 k-points, bands at 22 k-points, cell with vacuum) on 16 vCPUs (AMD EPYC), summing to 4.2 min.", "r²SCAN single point with band energies (36 atoms, 12 k-points, bands at 1 k-point): 14 s on 4 vCPUs (AMD EPYC).", "HSE06 single point with band energies (36 atoms, 12 k-points, bands at 3 k-points): 19 s on 16 vCPUs (AMD EPYC).", "HSE06 single point, 3 runs (cell with vacuum): from 39 s (36 atoms, 6 k-points) to 75 s (72 atoms, 3 k-points) on 16 vCPUs (AMD EPYC), summing to 3.0 min.", "Together these used 14 vCPU-hours.", "These runs were for 3 cuts of its faces together."]}}